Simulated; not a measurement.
{"formula": "CsBa(CO3)2", "space_group": "C2/c", "property": "electric field gradients and quadrupole couplings", "method": {"name": "r²SCAN", "program": "dft", "known_error": "In our tests on 74 crystals, none a known magnet or with a U, 83 quadrupole couplings lay typically 10% from the measured ones, but small ones can be far off, and in four salts with nearly degenerate d orbitals Fe's Mössbauer splittings were mostly 1.6 to 3 times too large."}, "notes": ["The gradients are for atoms at rest. Vzz is the tensor's principal value of largest size. A coupling is the size of eQVzz/h, for the isotope's tabulated quadrupole moment Q (Stone, IAEA, INDC(NDS)-0833, 2021). A site's number counts its element's sites in the structure's order.", "The gradients are those of the magnetic state, whose order, uneven filling of the orbitals or slight distortion can give a site a gradient or an asymmetry that the structure's symmetry forbids. Where it makes a site's atoms differ, the largest is given. An NQR line leaves out the hyperfine field of that order, which would split it.", "The remaining notes are on the crystal's structure and ground state.", "r²SCAN can give a metal moments that are too large, or that the real one lacks, and can choose the wrong order."], "caution": "Some of these results are doubtful; see the notes after them.", "values": {"sites": {"Cs": {"Vzz_1e21_V_per_m2": 2.66, "asymmetry": 0.88, "isotope": "133Cs", "quadrupole_coupling_size_MHz": 0.22, "highest_NQR_line_MHz": 0.043}, "Ba": {"Vzz_1e21_V_per_m2": 1.34, "asymmetry": 0.09, "isotope": "137Ba", "quadrupole_coupling_size_MHz": 7.67, "highest_NQR_line_MHz": 3.84}, "C": {"Vzz_1e21_V_per_m2": 2.98, "asymmetry": 0.09}, "O1": {"Vzz_1e21_V_per_m2": 9.54, "asymmetry": 0.17, "Vzz_axis": "towards a neighbouring C", "isotope": "17O", "quadrupole_coupling_size_MHz": 5.91, "highest_NQR_line_MHz": 1.76}, "O2": {"Vzz_1e21_V_per_m2": 9.23, "asymmetry": 0.32, "Vzz_axis": "towards a neighbouring C", "isotope": "17O", "quadrupole_coupling_size_MHz": 5.71, "highest_NQR_line_MHz": 1.68}, "O3": {"Vzz_1e21_V_per_m2": 9.07, "asymmetry": 0.28, "Vzz_axis": "towards a neighbouring C", "isotope": "17O", "quadrupole_coupling_size_MHz": 5.61, "highest_NQR_line_MHz": 1.66}}}, "structure": {"cell": {"a": 9.608, "b": 10.697, "c": 7.842, "beta": 113.45}, "sites": [["Cs", "4e", 0, 0.1306, 0.25], ["Ba", "4e", 0, 0.6123, 0.25], ["C", "8f", 0.233, 0.3863, 0.2625], ["O", "8f", 0.1033, 0.3871, 0.1243], ["O", "8f", 0.1818, 0.2095, 0.7056], ["O", "8f", 0.2266, 0.0182, 0.6315]], "relaxed_in": "r²SCAN", "starting_structure": "a calculated one from the Alexandria database"}, "ground_state": {"method": "r²SCAN", "program": "dft", "energy_above_hull_meV_per_atom": 68, "magnetic_order": "ferromagnetic", "kind_of_order_is_decided_in_this_method": false}, "notes_on_the_results": {"notes": ["By Löwdin's projections, O1's p orbital along the axis of Vzz holds 1.44 electrons, and the two across it 1.67 each on average; O2's p orbital along the axis of Vzz holds 1.45 electrons, and the two across it 1.67 each on average; O3's p orbital along the axis of Vzz holds 1.45 electrons, and the two across it 1.66 each on average. These counts move charge from anions to cations, so they compare only between sites with like neighbours, and to about 0.03 electron. In our tests such counts followed large changes of a gradient, but not always those of about 10%.", "At Cs, Ba and C, a coarser mesh of k-points may change the gradient by up to a quarter, or by 0.04 × 10²¹ V/m² where it is small.", "Where the asymmetry is near 1, Vzz's sign and axis say little.", "The remaining notes are on the crystal's structure and ground state.", "The crystal's carriers and moments are those of holes in its anions' p bands. A functional without exact exchange spreads such holes too far, and so can a hybrid on the same symmetric structure. A real crystal would probably trap them, on single anions or in bonds between two, and not be a magnetic metal."]}, "run_times": {"this_property": ["r²SCAN single point with electric field gradients, 2 runs (20 atoms, spin-polarised): 83 s (245 k-points) and 4.1 min (567 k-points) on 16 vCPUs (Intel Xeon).", "r²SCAN single point (20 atoms, 245 k-points, spin-polarised): 45 s on 16 vCPUs (AMD EPYC).", "Together these used 1.7 vCPU-hours."]}}